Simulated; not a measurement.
{"material": "amorphous Zn₆₀Ga₂₀W₂₀ oxide", "nominal_atomic_percent": {"Ga": 8.0, "O": 60.0, "W": 8.0, "Zn": 24.0}, "how_its_cells_were_made": "The learned potential PET-MAD-S 1.6 cooled 6 melts of about 100 atoms (starting temperature 3400 to 4100 K) at 75 to 91 K/ps, with its pressure corrected to DFT's, to 45% of their starting temperature, and then to 300 K in a few ps. VASP, in r²SCAN+rVV10 without spin, then relaxed each glass's atoms and volume at 0 K. Springs kept the hot anions from pairing. So fast a quench leaves more disorder than a real glass has, and the composition may really crystallise or unmix.", "cell": "Number 5 of 6. One cell's values scatter about the glass's.", "atoms_in_the_cell": {"Ga": 8, "O": 60, "W": 8, "Zn": 24}, "structure": {"method": "A learned potential's quench, last relaxed in r²SCAN+rVV10 by our DFT code.", "cubic_cell_side_angstrom": 10.663, "positions_angstrom": {"Ga": [[2.22, 10.47, 9.77], [1.54, 1.63, 1.83], [1.26, 4.2, 0.23], [7.03, 2.89, 10.26], [5.2, 0.31, 3.95], [4.02, 3.78, 9.22], [3.35, 6.94, 10.13], [7.16, 9.92, 6.76]], "O": [[8.81, 1.02, 3.07], [9.71, 0.48, 5.62], [5.58, 7.48, 5.29], [8.21, 8.54, 6.09], [4.02, 2.95, 7.56], [8.8, 10.22, 8.09], [1.08, 3.84, 6.38], [4.45, 5.35, 9.93], [3.87, 7.84, 8.62], [4.2, 1.1, 5.26], [8.47, 5.56, 6.28], [8.15, 1.49, 10.56], [7.88, 9.32, 0.59], [9.9, 1.99, 8.07], [5.85, 1.18, 2.31], [3.2, 3.72, 4.54], [5.71, 9.06, 7.47], [1.67, 6.17, 9.75], [1.04, 9.78, 4.4], [2.76, 0.6, 0.74], [3.15, 6.3, 3.64], [1.35, 7.62, 2.33], [0.36, 9.16, 7.13], [8.75, 7.1, 8.76], [3.56, 0.14, 8.54], [6.54, 2.7, 4.52], [5.37, 9.67, 0.28], [1.48, 0.94, 6.89], [0.49, 0.13, 9.33], [8.57, 3.04, 5.9], [9.28, 9.1, 3.48], [3.53, 6.05, 6.69], [0.65, 6.85, 5.08], [7.14, 3.68, 8.63], [2.2, 3.42, 9.46], [5.82, 4.68, 5.83], [7.26, 6.67, 0.54], [7.67, 4.94, 3.54], [0.32, 10.49, 1.76], [9.73, 4.72, 8.81], [2.5, 8.77, 10.66], [3.05, 2.76, 2.13], [4.14, 9.63, 3.21], [6.06, 6.39, 7.85], [6.63, 0.96, 7.35], [0.43, 2.62, 0.74], [10.36, 5.35, 0.47], [5.03, 4.6, 2.49], [7.18, 4.01, 1.05], [6.51, 8.27, 2.77], [2.5, 5.1, 1.29], [9.58, 6.41, 2.86], [6.75, 10.38, 4.85], [10.33, 8.0, 10.31], [0.4, 6.6, 7.63], [5.15, 2.44, 10.12], [3.35, 8.7, 6.01], [1.06, 4.61, 3.34], [0.79, 1.62, 3.54], [4.71, 7.31, 0.87]], "W": [[10.44, 0.18, 7.29], [4.83, 7.28, 6.97], [10.34, 10.52, 3.51], [7.45, 4.44, 5.23], [10.5, 6.33, 9.42], [6.42, 8.23, 1.03], [0.6, 6.37, 3.33], [3.28, 4.62, 2.92]], "Zn": [[10.06, 1.64, 10.09], [7.94, 1.35, 4.78], [3.63, 9.47, 1.43], [9.43, 7.34, 6.78], [4.69, 2.97, 5.64], [7.68, 5.5, 8.33], [3.25, 10.6, 6.45], [8.61, 5.34, 1.5], [2.01, 2.63, 7.68], [1.72, 5.65, 6.58], [7.53, 8.54, 4.35], [7.99, 2.18, 7.72], [8.81, 8.97, 9.55], [5.05, 1.4, 8.24], [4.03, 7.99, 4.18], [1.37, 2.93, 4.71], [4.87, 9.42, 9.13], [6.45, 3.12, 2.66], [7.71, 0.54, 1.53], [9.99, 3.82, 7.14], [4.37, 1.69, 1.1], [5.65, 5.38, 0.74], [1.51, 8.49, 5.75], [0.76, 8.79, 0.94]]}}, "density": {"method": "The volume that VASP's r²SCAN+rVV10 gave after the learned potential's quench.", "known_error": "It was 4% from the measured density (root mean square) in 45 oxide glasses and dense films.", "g_per_cm3": 6.24}, "thermal_conductivity": {"method": "Calculated by the harmonic theory of Allen and Feldman, in r²SCAN+rVV10 without spin, by our plane-wave PAW DFT code. That relaxed the cell's atoms again at its volume, to 0.003 eV/Å, and found its force constants by perturbation theory, at 500 eV and Γ. They were interpolated to 4×4×4 wavevectors, with the long-ranged forces of the Born charges. A mode's diffusivity sums its couplings to the others by the heat flux, and we gave that sum's delta function a Gaussian's standard deviation of 1 meV, which is four spacings of the lower half of the modes. The modes have Bose–Einstein statistics, and the structure is frozen at every temperature. Anharmonicity, the long free paths of sound waves, any electrons' heat and a film's interfaces are left out.", "known_error": "It usually reads low, and it failed its check on films. For about 55 bulk oxide glasses at room temperature, it gave a median 0.8 of the measured value, and 0.65 to 1.1 for eight in ten. About a quarter of those were measured as diffusivities, which we multiplied by our own heat capacities. For 19 oxide and nitride films the median was 0.8 too, but that range was 0.5 to 1.6, and it predicted the changes between one laboratory's films no better than assuming none. In–Zn and In–Ga–Zn oxides read 0.45 to 0.75, and no oxide of Hf or Zr could be checked. Other temperatures are nearly unchecked, and the cold values can be much lower still, as Si₃N₄'s was at 100 K.", "cautions": ["Some of these results are doubtful; see the notes after them."], "at_300_k_w_per_m_k": 0.708, "along_x_y_and_z_at_300_k_w_per_m_k": [0.707, 0.694, 0.725], "by_temperature_w_per_m_k": {"100 K": 0.421, "150 K": 0.537, "200 K": 0.616, "250 K": 0.67, "300 K": 0.708, "400 K": 0.757, "500 K": 0.784, "600 K": 0.8}, "notes_on_the_results": {"cautions": ["In this cell, some interpolated modes away from Γ are imaginary, and are left out."]}}, "dielectric_response": {"method": "Perturbation theory in r²SCAN+rVV10 by our DFT code, on a shifted 2×2×2 mesh, with the ions' part from the harmonic modes at Γ. One soft mode can dominate that part in a cell.", "known_error": "These weren't themselves checked against measurements. In 356 oxide cells both constants were a median 2% above those of a method in VASP, whose static constant erred by about 25% against measured oxides. That one was 1.6 to 1.8 times too high for five of nine films with much La or Zr, and only 0.4 to 0.6 of the four highest measured constants, those of Nb₂O₅, SrTa₂O₆, LaLuO₃ and a bismuth borate.", "electronic_dielectric_constant": 4.15, "static_dielectric_constant": 20.4, "mean_born_charges_e": {"Ga": 3.06, "O": -2.08, "W": 5.74, "Zn": 2.27}}, "run_times": ["r²SCAN+rVV10 relaxation, perturbation theory with a field and Allen–Feldman sums in our DFT code (100 atoms): 741 s on 16 vCPUs (AMD EPYC)."]}